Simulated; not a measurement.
{"formula": "CsAgCrCl6", "space_group": "C2", "property": "effective masses", "method": {"name": "r²SCAN+U+rVV10 without spin–orbit coupling or phonons, as the bare bands' conductivity masses, averaged over each edge's carriers at 300 K", "program": "The DFT code and BoltzTraP2 26.3.1"}, "notes": ["A carrier's mass is the harmonic mean over directions.", "The distance to the next band is the least at one k-point, among the states within 0.1 eV of the edge.", "The moments are held in their order, which a real crystal may have lost at 300 K. Another order, even of nearly the same energy, can halve or double a heavy mass.", "Values are capped at 50 mₑ. A heavier mass is only rough, and the interpolation's noise can make it far too light.", "These masses can depend strongly on the U, and with the same U two codes differed by a quarter in one of our tests. Real carriers in such a crystal may hop as small polarons, which are left out.", "The remaining notes are on the crystal's structure and ground state.", "r²SCAN+U+rVV10 can choose the wrong magnetic order, or give one to a crystal that really has none."], "caution": "Some of these results are doubtful; see the notes after them.", "structure": {"cell": {"a": 6.648, "b": 10.768, "c": 7.695, "beta": 92.21}, "sites": [["Cs", "2a", 0, 0, 0], ["Ag", "2b", 0, 0.6877, 0.5], ["Cr", "2b", 0, 0.3504, 0.5], ["Cl", "4c", 0.1264, 0.5138, 0.6843], ["Cl", "4c", 0.1436, 0.2097, 0.6949], ["Cl", "4c", 0.2011, 0.8495, 0.6581]], "relaxed_in": "r²SCAN+U+rVV10 (U = 1 eV on Cr)", "starting_structure": "a calculated one from the Alexandria database"}, "values": {"electron_mass_mₑ": 15, "electron_masses_by_direction_mₑ": {"along b": 5.4, "normal to the bc plane": "over 50", "along c": "over 50"}, "electron_density_of_states_mass_mₑ": 14, "effective_density_of_conduction_states_at_300_K_per_cm3": 1.4e+21, "distance_to_the_next_conduction_band_of_its_spin_eV": 1.8, "hole_mass_mₑ": 12, "hole_masses_by_direction_mₑ": {"along b": 4.9, "at 7° from a": 26, "at 7° from the normal to the ab plane": "over 50"}, "hole_density_of_states_mass_mₑ": 9.5, "effective_density_of_valence_states_at_300_K_per_cm3": 7.3e+20, "distance_to_the_next_valence_band_of_its_spin_eV": 0.0}, "ground_state": {"method": "r²SCAN+U+rVV10", "program": "dft", "energy_above_hull_meV_per_atom": 91, "magnetic_order": "antiferromagnetic"}, "notes_on_the_results": {"notes": ["Electrons: 5.36 mₑ along b, 150 normal to the bc plane and 890 along c, with a harmonic mean of 15.4. Their density-of-states mass, with all bands and valleys, is 14.3 mₑ. At the edge's own wavevector, the next band of its spin lies 1.87 eV higher. Among the states within 0.1 eV of the edge, that vertical distance falls to about 1.80 eV.", "Holes: 4.89 mₑ along b, 26.5 at 7° from a and 80 at 7° from the normal to the ab plane, with a harmonic mean of 11.8. Their density-of-states mass, with all bands and valleys, is 9.47 mₑ. At the edge's own wavevector, the next band of its spin lies 0.17 eV lower. Among the states within 0.1 eV of the edge, that vertical distance falls to zero.", "The gap of these bands, 0.63 eV, is well under HSE06's, 1.57, but HSE06 can overstate the gaps of such compounds, so either may be the nearer.", "The magnetic cell is twice as large as the crystal's primitive cell. That folds the bands, so the next band can be the same one, brought from another wavevector.", "The remaining notes are on the crystal's structure and ground state.", "The crystal has moments on Ag, which has no U, and in our tests on such compounds the gap in r²SCAN+U+rVV10 was typically a third of HSE06's."], "on_the_method": {"known_error": "We have no test on magnets or on bands as narrow as its electrons' and holes', whose masses depend strongly on the functional and the U, and whose real carriers often hop as small polarons."}}, "run_times": {"this_property": ["r²SCAN+U+rVV10 single point with band energies, 4 runs (18 atoms, 80 k-points, spin-polarised): from 43 s (bands at 33 k-points) to 3.6 min (bands at 191 k-points) on 16 vCPUs (Intel Xeon), summing to 10 min.", "BoltzTraP2, band interpolation and Boltzmann transport (18 atoms, 10 bands, 184 irreducible k-points): 3 s on 4 vCPUs (AMD EPYC).", "Together these used 2.7 vCPU-hours."]}}